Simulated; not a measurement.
{"material": "amorphous B₀.₈Si₀.₂O₁.₆ on 4H-SiC", "family": "amorphous insulators on GaN and silicon carbide", "design": {"channel": "4H-SiC", "host": "B", "guest": "Si", "share": 0.2, "nitrogen": 0}, "what": "one cell of amorphous B₀.₈Si₀.₂O₁.₆", "formula": "B40O80Si10", "method": "Quenched from the melt with the learned potential PET-MAD, which also gave the vibrations, and relaxed with its cell in r²SCAN (our DFT code). The gap with vibrations is from one snapshot, so its difference from the gap at rest is noisy. A gap is at Γ. It passes over one filled level for every 20 anions, and up to as many empty ones that are spread over fewer than ten atoms. The optical permittivity is from r²SCAN in VASP.", "check_against_measurements": {"summary": "Barriers for holes were compared with 18 photoemission values from three groups, mostly of simple oxides on GaN. A change of insulator within one group's values was 0.63 eV off, against 1.03 eV for predicting no change, but among the metal oxides alone it was hardly better than predicting no change. Barriers for electrons failed the same check (1.6 eV off, no better than no change), and oxynitrides, the interface's own dipole and the other properties are unchecked.", "properties": {"barrier for holes": {"bar": "missed, with an error in a change of 0.63 eV, where 0.5 was allowed and predicting no change gives 1.03", "least_change_taken_as_resolved": "0.65 eV"}}, "failed": {"barrier for electrons": "an error in a change of 1.63 eV, against a bar of 0.50 and 1.60 for predicting no change"}}, "known_limit": "Against 12 measured cases on GaN and SiC, ten of this method's conduction edges were within about 0.8 eV, as often high as low. MgO's was about 3 eV too low, and that of an oxide of Al and Ti 1.5 eV too high. So a change in the barrier for electrons between insulators was no better than predicting none.", "caveats": ["By our own rule, a cell is partly crystallised if its cations' strongest Bragg peak is over half a perfect crystal's. Glassy ones have 0.15 to 0.4 of it, and some lie between.", "The hybrid's gaps of these glasses can miss those of real films by about 2 eV either way. Silica's is 9.9 eV against a measured 8.9 (Afanas'ev and Stesmans, 2000), and MgO's barriers on GaN are 2.3 eV for holes and 0.1 for electrons, against a measured 1.2 and 2.8 (Supardan and colleagues, 2019)."], "quench_ps": 13.8, "partly_crystallised": false, "density_g_cm3": 1.716, "optical_permittivity_zz": 1.996, "gap_ev": {"r2scan": 6.476, "hse06": 7.5, "dielectric_dependent_pbe0": 10.709, "dielectric_dependent_pbe0_with_vibrations": 10.37}, "cations": {"B": {"anions_around": 2.925, "median_bond_angstrom": 1.364}, "Si": {"anions_around": 4.0, "median_bond_angstrom": 1.618}}, "largest_force_left_ev_angstrom": 0.069, "structure_from_learned_potential": {"lattice_angstrom": [[12.293, 0.0, 0.0], [0.0, 12.293, 0.0], [0.0, 0.0, 12.293]], "sites_fractional": [["O", 0.5868, 0.704, 0.6945], ["B", 0.8984, 0.796, 0.3739], ["B", 0.3895, 0.9262, 0.2513], ["O", 0.8675, 0.9245, 0.7317], ["O", 0.211, 0.0857, 0.1255], ["O", 0.2916, 0.9752, 0.2638], ["O", 0.7536, 0.3048, 0.3375], ["O", 0.0542, 0.077, 0.0115], ["B", 0.7246, 0.6199, 0.2559], ["O", 0.5992, 0.9995, 0.372], ["B", 0.2269, 0.7815, 0.5354], ["O", 0.8103, 0.5961, 0.1893], ["O", 0.9351, 0.4198, 0.6638], ["Si", 0.0741, 0.0824, 0.5785], ["O", 0.1631, 0.0035, 0.6325], ["O", 0.7488, 0.8782, 0.016], ["O", 0.6445, 0.1573, 0.2767], ["O", 0.09, 0.3678, 0.4223], ["B", 0.5166, 0.9385, 0.4098], ["O", 0.026, 0.9926, 0.8202], ["O", 0.4522, 0.6925, 0.1433], ["O", 0.3511, 0.0276, 0.635], ["Si", 0.8725, 0.5227, 0.1003], ["O", 0.8764, 0.3963, 0.1371], ["O", 0.4237, 0.4199, 0.9532], ["B", 0.0966, 0.5331, 0.1025], ["O", 0.0476, 0.0367, 0.4563], ["O", 0.5407, 0.8165, 0.9911], ["B", 0.22, 0.6209, 0.8787], ["B", 0.2261, 0.8091, 0.958], ["B", 0.6569, 0.0492, 0.2907], ["Si", 0.6517, 0.4734, 0.7426], ["O", 0.7311, 0.4857, 0.6396], ["O", 0.8356, 0.2781, 0.9861], ["B", 0.8612, 0.2964, 0.8811], ["O", 0.7988, 0.9627, 0.5526], ["B", 0.5097, 0.6262, 0.6891], ["B", 0.1183, 0.3437, 0.1232], ["O", 0.1108, 0.3532, 0.2339], ["B", 0.5497, 0.0174, 0.8197], ["O", 0.439, 0.8927, 0.3457], ["O", 0.1603, 0.8987, 0.9665], ["B", 0.9535, 0.9963, 0.7373], ["B", 0.2637, 0.9613, 0.6218], ["B", 0.1745, 0.4476, 0.8025], ["O", 0.104, 0.3857, 0.747], ["O", 0.2799, 0.8535, 0.6015], ["Si", 0.4793, 0.0141, 0.6108], ["O", 0.646, 0.24, 0.4855], ["B", 0.6619, 0.7785, 0.7248], ["O", 0.8746, 0.8907, 0.1606], ["O", 0.7365, 0.607, 0.3656], ["O", 0.9674, 0.0697, 0.6539], ["B", 0.0979, 0.7734, 0.3817], ["O", 0.4356, 0.9064, 0.1534], ["B", 0.5098, 0.4468, 0.0084], ["Si", 0.4274, 0.5201, 0.3826], ["B", 0.2042, 0.0241, 0.2163], ["B", 0.708, 0.258, 0.7497], ["B", 0.1008, 0.0715, 0.3652], ["O", 0.1577, 0.7034, 0.3196], ["B", 0.7398, 0.2863, 0.4468], ["O", 0.5924, 0.4674, 0.0597], ["O", 0.1069, 0.0116, 0.2723], ["O", 0.8145, 0.3262, 0.5191], ["O", 0.5593, 0.0584, 0.9092], ["O", 0.6792, 0.1856, 0.6709], ["O", 0.7026, 0.6749, 0.9845], ["O", 0.5388, 0.9728, 0.7233], ["B", 0.9924, 0.3876, 0.7519], ["B", 0.372, 0.6502, 0.553], ["O", 0.7279, 0.9922, 0.2272], ["O", 0.6948, 0.5492, 0.8395], ["O", 0.2878, 0.2969, 0.4719], ["O", 0.4554, 0.3989, 0.4366], ["B", 0.6165, 0.1894, 0.578], ["O", 0.4059, 0.654, 0.6577], ["O", 0.5311, 0.5198, 0.7123], ["O", 0.2713, 0.4053, 0.8408], ["O", 0.5215, 0.1321, 0.5761], ["O", 0.9942, 0.5728, 0.0913], ["O", 0.1133, 0.208, 0.5682], ["O", 0.3261, 0.8035, 0.0045], ["O", 0.1696, 0.5913, 0.1638], ["O", 0.8317, 0.1134, 0.4193], ["B", 0.8264, 0.6159, 0.4323], ["O", 0.8036, 0.2419, 0.8015], ["Si", 0.1605, 0.2627, 0.4578], ["O", 0.1253, 0.4343, 0.0578], ["B", 0.8532, 0.8888, 0.0523], ["B", 0.1257, 0.1357, 0.0724], ["O", 0.3006, 0.4705, 0.3735], ["O", 0.0021, 0.8142, 0.3427], ["B", 0.3443, 0.3801, 0.4291], ["O", 0.8674, 0.5315, 0.4901], ["O", 0.1515, 0.556, 0.8199], ["O", 0.8182, 0.5233, 0.9809], ["O", 0.642, 0.3462, 0.7733], ["O", 0.2685, 0.6798, 0.525], ["Si", 0.0455, 0.9617, 0.9472], ["B", 0.7992, 0.9025, 0.6477], ["B", 0.7235, 0.2339, 0.2571], ["O", 0.948, 0.358, 0.8499], ["B", 0.0931, 0.4184, 0.3232], ["O", 0.4408, 0.6147, 0.4723], ["B", 0.3356, 0.4691, 0.9034], ["B", 0.8275, 0.3054, 0.0932], ["B", 0.8205, 0.0403, 0.4871], ["O", 0.7692, 0.2364, 0.1562], ["O", 0.9394, 0.8937, 0.9825], ["O", 0.6736, 0.8165, 0.8271], ["Si", 0.4391, 0.8035, 0.0719], ["B", 0.8042, 0.9147, 0.2428], ["O", 0.7276, 0.8193, 0.6451], ["O", 0.5066, 0.9236, 0.5205], ["B", 0.5239, 0.6379, 0.2085], ["O", 0.187, 0.724, 0.8973], ["Si", 0.8383, 0.4399, 0.5779], ["O", 0.4841, 0.5541, 0.2718], ["O", 0.1371, 0.8126, 0.4782], ["O", 0.8797, 0.712, 0.4442], ["B", 0.1343, 0.6084, 0.2689], ["Si", 0.6655, 0.7973, 0.9564], ["O", 0.1579, 0.1678, 0.3657], ["O", 0.0752, 0.5286, 0.3209], ["O", 0.8137, 0.8594, 0.3392], ["B", 0.7357, 0.5812, 0.9367], ["O", 0.6314, 0.6634, 0.212], ["O", 0.1156, 0.2458, 0.0727], ["O", 0.3156, 0.5772, 0.92]]}, "structure_after_r2scan": {"lattice_angstrom": [[12.181, 0.044, -0.089], [0.044, 12.765, 0.085], [-0.089, 0.085, 12.404]], "sites_fractional": [["O", 0.622, 0.6904, 0.7119], ["B", 0.9294, 0.7812, 0.3576], ["B", 0.391, 0.9553, 0.2333], ["O", 0.8696, 0.9202, 0.7313], ["O", 0.1705, 0.1097, 0.1049], ["O", 0.3101, 0.0042, 0.1756], ["O", 0.7807, 0.3076, 0.3419], ["O", 0.0134, 0.0597, 0.0026], ["B", 0.7229, 0.6215, 0.2851], ["O", 0.6169, 0.9763, 0.3071], ["B", 0.2838, 0.7867, 0.4816], ["O", 0.8075, 0.594, 0.2203], ["O", 0.9293, 0.4343, 0.6875], ["Si", 0.0926, 0.0489, 0.5588], ["O", 0.1856, 0.9672, 0.6019], ["O", 0.7438, 0.8282, 0.015], ["O", 0.6956, 0.1438, 0.3083], ["O", 0.0895, 0.3283, 0.4198], ["B", 0.5294, 0.9874, 0.373], ["O", 0.0384, 0.9712, 0.8148], ["O", 0.4567, 0.6758, 0.1409], ["O", 0.3585, 0.0423, 0.5831], ["Si", 0.8502, 0.5356, 0.1139], ["O", 0.8377, 0.4112, 0.1312], ["O", 0.4298, 0.4407, 0.9629], ["B", 0.0733, 0.506, 0.1127], ["O", 0.0629, 0.0159, 0.4347], ["O", 0.5249, 0.8255, 0.0053], ["B", 0.2051, 0.625, 0.9156], ["B", 0.2132, 0.809, 0.9864], ["B", 0.7014, 0.0413, 0.2819], ["Si", 0.6321, 0.4622, 0.7615], ["O", 0.7171, 0.4753, 0.665], ["O", 0.7809, 0.2994, 0.9875], ["B", 0.8256, 0.3187, 0.8905], ["O", 0.7809, 0.99, 0.5703], ["B", 0.5303, 0.6334, 0.6941], ["B", 0.0579, 0.32, 0.1234], ["O", 0.0574, 0.3183, 0.2339], ["B", 0.5751, 0.0513, 0.7816], ["O", 0.4245, 0.9926, 0.3316], ["O", 0.1479, 0.897, 0.9882], ["B", 0.9675, 0.9733, 0.73], ["B", 0.2924, 0.9572, 0.5739], ["B", 0.1572, 0.4563, 0.8467], ["O", 0.0858, 0.3961, 0.7936], ["O", 0.3335, 0.8639, 0.5397], ["Si", 0.489, 0.0571, 0.5758], ["O", 0.6593, 0.2771, 0.4846], ["B", 0.6585, 0.7893, 0.7306], ["O", 0.8825, 0.8652, 0.1423], ["O", 0.7408, 0.622, 0.3942], ["O", 0.9901, 0.0288, 0.6373], ["B", 0.1274, 0.7456, 0.3572], ["O", 0.4411, 0.8683, 0.1953], ["B", 0.5104, 0.4602, 0.0288], ["Si", 0.4323, 0.4961, 0.3875], ["B", 0.2048, 0.0375, 0.1791], ["B", 0.6873, 0.2669, 0.7492], ["B", 0.1215, 0.0528, 0.3486], ["O", 0.1605, 0.6484, 0.3304], ["B", 0.7584, 0.3143, 0.4499], ["O", 0.5892, 0.4736, 0.0892], ["O", 0.1333, 0.9984, 0.2561], ["O", 0.8249, 0.3742, 0.5123], ["O", 0.6065, 0.0883, 0.8666], ["O", 0.6791, 0.204, 0.6615], ["O", 0.6325, 0.6631, 0.9392], ["O", 0.5418, 0.0113, 0.6904], ["B", 0.9731, 0.4043, 0.784], ["B", 0.4158, 0.6457, 0.5359], ["O", 0.7896, 0.0013, 0.2294], ["O", 0.6872, 0.4974, 0.8743], ["O", 0.2952, 0.2757, 0.463], ["O", 0.4607, 0.3709, 0.4122], ["B", 0.6185, 0.2237, 0.5685], ["O", 0.4439, 0.6773, 0.6366], ["O", 0.5236, 0.5325, 0.7316], ["O", 0.2619, 0.4201, 0.8721], ["O", 0.5168, 0.1787, 0.5597], ["O", 0.9795, 0.5633, 0.1055], ["O", 0.1324, 0.1699, 0.5582], ["O", 0.3127, 0.8045, 0.0369], ["O", 0.1594, 0.5461, 0.172], ["O", 0.8644, 0.1519, 0.4887], ["B", 0.8347, 0.6332, 0.4567], ["O", 0.7845, 0.2666, 0.8027], ["Si", 0.171, 0.2324, 0.4507], ["O", 0.0818, 0.4091, 0.0661], ["B", 0.849, 0.8576, 0.0378], ["B", 0.0701, 0.1329, 0.0599], ["O", 0.3015, 0.4583, 0.3955], ["O", 0.0319, 0.7896, 0.3177], ["B", 0.3478, 0.3603, 0.4251], ["O", 0.8551, 0.5738, 0.5462], ["O", 0.1294, 0.558, 0.8729], ["O", 0.7938, 0.5815, 0.006], ["O", 0.6042, 0.3385, 0.7696], ["O", 0.3314, 0.6902, 0.4782], ["Si", 0.0319, 0.9478, 0.9444], ["B", 0.7899, 0.9169, 0.6534], ["B", 0.7464, 0.2329, 0.2718], ["O", 0.9149, 0.3809, 0.875], ["B", 0.0699, 0.3792, 0.3239], ["O", 0.4723, 0.5661, 0.4887], ["B", 0.3324, 0.4844, 0.9241], ["B", 0.7927, 0.3206, 0.0942], ["B", 0.832, 0.0729, 0.5348], ["O", 0.7585, 0.2441, 0.1632], ["O", 0.9248, 0.875, 0.9598], ["O", 0.6417, 0.8369, 0.8268], ["Si", 0.433, 0.7924, 0.0922], ["B", 0.8382, 0.9052, 0.2329], ["O", 0.715, 0.8393, 0.6514], ["O", 0.5458, 0.9915, 0.4819], ["B", 0.5188, 0.6243, 0.2183], ["O", 0.1723, 0.725, 0.9313], ["Si", 0.8313, 0.4624, 0.6028], ["O", 0.4681, 0.5455, 0.2753], ["O", 0.1912, 0.8079, 0.4222], ["O", 0.912, 0.7067, 0.4352], ["B", 0.1288, 0.5613, 0.2776], ["Si", 0.6374, 0.7894, 0.9495], ["O", 0.1758, 0.1467, 0.3548], ["O", 0.0645, 0.4868, 0.3262], ["O", 0.8472, 0.8492, 0.3275], ["B", 0.703, 0.5798, 0.9418], ["O", 0.6239, 0.6523, 0.2407], ["O", 0.0296, 0.2324, 0.0669], ["O", 0.3099, 0.5881, 0.9406]]}, "run_times": ["r²SCAN and HSE06 on the channel's crystal in our DFT code (8 atoms): 8 s on 16 vCPUs (Intel Xeon).", "melt, quench and vibrations of the glass with PET-MAD, 6 runs (130 atoms): 3,027 to 3,882 s each on 4 vCPUs (AMD EPYC).", "r²SCAN relaxation of the glass in our DFT code, 6 runs (130 atoms): 197 to 810 s each on 16 vCPUs (AMD EPYC, Intel Xeon).", "levels of the glass in our DFT code, once with HSE06 and twice with dielectric-dependent PBE0, 6 runs (130 atoms): 247 to 446 s each on 16 vCPUs (AMD EPYC).", "melt and quench of the insulator on the channel with PET-MAD, 10 runs (297 atoms): 1,254 to 2,133 s each on 16 vCPUs (AMD EPYC, Intel Xeon).", "r²SCAN relaxation of the stack in our DFT code, 10 runs (393 atoms): 290 to 465 s each on 16 vCPUs (Intel Xeon)."]}